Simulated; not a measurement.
{"formula": "Sc4TiRu5", "space_group": "P4/mmm", "property": "plasma frequency and Fermi velocity", "method": {"name": "r²SCAN", "program": "The DFT code and BoltzTraP2 26.3.1", "known_error": "In our tests on 28 metals, its plasma frequencies missed the measured ones by 13% in the median and were mostly too high, most of all in the magnets Fe and FeSn, at 1.7 and 2.6 times the measured."}, "notes": ["BoltzTraP2 interpolated the bands from 5766 irreducible k-points. The sums over the Fermi surface are at 300 K, without spin–orbit coupling. The plasma frequency is Drude's, unscreened. All electrons are taken to have one mean free path λ, which isn't calculated. Correlations that make electrons heavier are left out."], "values": {"plasma_frequency_eV": 6.32, "rms_fermi_velocity_1e5_m_per_s": 6.17, "resistivity_times_mean_free_path_1e-16_ohm_m2": 8.34, "lowest_plasma_frequency_eV": 5.65, "highest_plasma_frequency_eV": 6.62, "resistivity_times_mean_free_path_along_best_axis_1e-16_ohm_m2": 7.73, "resistivity_times_mean_free_path_along_worst_axis_1e-16_ohm_m2": 9.91}, "structure": {"cell": {"a": 3.159, "c": 15.903}, "sites": [["Sc", "2g", 0, 0, 0.1976], ["Sc", "2g", 0, 0, 0.3991], ["Ti", "1a", 0, 0, 0], ["Ru", "1d", 0.5, 0.5, 0.5], ["Ru", "2h", 0.5, 0.5, 0.0921], ["Ru", "2h", 0.5, 0.5, 0.2971]], "relaxed_in": "r²SCAN", "starting_structure": "a calculated one from the Alexandria database"}, "ground_state": {"method": "r²SCAN", "program": "dft", "energy_above_hull_meV_per_atom": 5, "magnetic_order": "none"}, "notes_on_the_results": {"notes": ["The plasma frequency is 6.62 eV in the ab plane and 5.65 along c, with a root mean square of 6.32. On their own k-mesh, these sums have 0.64 states per eV and atom at the Fermi level.", "The resistivity times λ is 7.73 × 10⁻¹⁶ Ω m² in the ab plane and 9.91 along c, with a harmonic mean of 8.34."]}, "run_times": {"this_property": ["r²SCAN single point with band energies (10 atoms, 324 k-points, bands at 63 k-points): 19 s on 4 vCPUs (AMD EPYC).", "r²SCAN single point with band energies, 15 runs (10 atoms, 324 k-points): from 11 s (bands at 330 k-points) to 28 s (bands at 1,040 k-points) on 16 vCPUs, summing to 4.8 min.", "BoltzTraP2, band interpolation and Boltzmann transport, 5 runs (10 atoms, 11 bands): from 11 s (63 irreducible k-points) to 59 s (2,079 irreducible k-points) on 4 vCPUs (AMD EPYC), summing to 1.9 min.", "BoltzTraP2, band interpolation and Boltzmann transport (10 atoms, 11 bands, 5,766 irreducible k-points): 2.9 min on 32 vCPUs (AMD EPYC).", "Together these used 3.0 vCPU-hours."]}}